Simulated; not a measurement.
{"formula": "CaPbGa4O8", "space_group": "Imm2", "property": "spin–orbit splittings at the band edges", "method": {"name": "r²SCAN with spin–orbit coupling", "program": "dft", "known_error": "In our tests on 11 semiconductors with no atom heavier than tellurium, r²SCAN's split-off energies were typically 5% under the measured ones (in Carrier and Wei, arXiv:cond-mat/0403409), while its gaps are usually too narrow, and its spin splittings have had only one test against measurement (Sakano et al., arXiv:1205.3005)."}, "notes": ["The bands, and so the gap, were made self-consistent with spin–orbit coupling, with no atom moved.", "Coordinates of k are in the reciprocal axes of the conventional cell.", "The remaining notes are on the crystal's structure and ground state.", "The gap in r²SCAN is typically 20 to 30% too narrow, by our tests.", "With spin–orbit coupling a gap in r²SCAN is usually too narrow, so it needn't be nearer the real one than the gap without."], "structure": {"cell": {"a": 8.076, "b": 9.166, "c": 5.16}, "sites": [["Ca", "2a", 0, 0, 0], ["Pb", "2b", 0, 0.5, 0.4796], ["Ga", "8e", 0.2121, 0.1674, 0.472], ["O", "4c", 0.3109, 0, 0.341], ["O", "4d", 0, 0.1688, 0.3453], ["O", "8e", 0.2054, 0.1639, 0.8281]], "relaxed_in": "r²SCAN", "starting_structure": "a calculated one, made by putting other elements into a structure from the Materials Project or the Crystallography Open Database and relaxing it with the learned potential PET-OMat"}, "values": {"r²SCAN_gap_without_the_coupling_eV": 3.93, "r²SCAN_gap_with_the_coupling_eV": 3.55, "valence_top_at": "zone-boundary point k = (0.5, 0.5, 0)", "conduction_bottom_at": "near k = (0, 0.67, 0)", "valence_spin_splitting_meV": 0, "valence_spin_splitting_coefficient_α_eV_Å": 0.06, "conduction_spin_splitting_meV": 230}, "ground_state": {"method": "r²SCAN", "program": "dft", "energy_above_hull_meV_per_atom": 19, "magnetic_order": "none"}, "notes_on_the_results": {"notes": ["Without the coupling, neither edge is a threefold level that lies clear of the other bands, so no split-off energy is given.", "Spins at the valence edge: the band's two branches lie within 1 meV of each other. Near the zone-boundary point k = (0.5, 0.5, 0) they part by 2αk, with a linear coefficient α of 0.06 eV Å roughly along [3 1 0], under 0.05 roughly along [1 −3 0], and next to nothing at right angles to both. The spins circle round the point at right angles to k, in Rashba's pattern. Their component along any one axis makes up at most 73% of their squared length, with each direction of k weighted by its splitting squared. The points that are equivalent to it, or nearly, have other axes, and over them all the share is 69%. Rashba's pattern makes up 94% of the spins' squared length, with the same weights.", "Spins at the conduction edge: the band's two branches lie 232 meV apart, with their spins along [1 0 0]. The edge is a valley away from the k-points at which time reversal makes them meet, so it has no linear coefficient. Of such points the band comes nearest to the edge at the zone-boundary point k = (0.5, 0.5, 0), 54 meV higher, near which its branches part by 2αk, with α of 0.52 eV Å roughly along [3 1 0], 0.12 along [1 −3 0], and 0.08 at right angles to both."]}, "run_times": {"this_property": ["r²SCAN+SOC single point with band energies (14 atoms, 45 k-points, with a search for the band edges over many further k-points): 49 s on 16 vCPUs (Intel Xeon)."]}}